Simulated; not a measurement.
{"formula": "ScCoNi2Ga4", "space_group": "R-3m", "property": "orbital make-up of the electronic states", "method": {"name": "r²SCAN, with Löwdin's projections of the states", "program": "our DFT code", "known_error": "In our tests on 61 crystals, our DFT code and VASP agreed within 0.05 eV on a centre and 1 point on a share nine times in ten, but another choice of orbitals often changes a share by 10 to 60% of itself, and typically moves a centre by 0.1 eV, or by 0.3 for an early metal's d and 0.7 for a metal's p."}, "notes": ["Our DFT code projects the states on free atoms' orbitals, made orthogonal by Löwdin's method, and our own script averages over energy, so counts and shares are approximate.", "A shell's centre is the mean energy of the middle 80% of its filled states, over all its element's atoms, and its marks are the means around their 10% and 90% points. Its count includes its share of the bonds, so a formally empty shell has one too.", "Energies are from the Fermi level, and states are counted down to −12 eV, or −17 for Sc 3d, Ga 4s and Ga 4p. A shell may have gaps between its marks, so its centre is a mean and needn't be a level. Weight in a distant band can pull a mark far out, and the centre too.", "Densities of states are of both spins, and are converged to about 5%, except beside narrow peaks and in dips. Those at the Fermi level are averaged over about 0.1 eV, so beside a steep edge they take in its tail.", "The rest of the states lies in shells that aren't named, such as most elements' outer s, or in no orbital, as between the atoms. Most metals' empty p shells aren't projected on, so their neighbours' counts and shares take in part of that weight.", "The d shell of Sc is wide enough to take in part of the neighbours' states, so its weight in the filled states and at the Fermi level can be too high.", "The remaining notes are on the crystal's structure and ground state.", "r²SCAN puts the magnetic metals Cr, Fe and Co too low in energy beside many of their compounds, so one that has been made can seem unstable, most of all where that element is among its competing phases.", "r²SCAN can give a metal moments that are too large, or that the real one lacks, and can choose the wrong order."], "caution": "The crystal's structure or ground state is in some doubt; see the notes after the results.", "values": {"filled_shells": {"Sc 3d": {"electrons_per_atom": 1.9, "centre_eV": -1.82, "lower_mark_eV": -5.5, "upper_mark_eV": -0.3}, "Co 3d": {"electrons_per_atom": 7.9, "centre_eV": -2.2, "lower_mark_eV": -4.3, "upper_mark_eV": -0.9}, "Ni 3d": {"electrons_per_atom": 8.9, "centre_eV": -2.17, "lower_mark_eV": -3.7, "upper_mark_eV": -1.1}, "Ga 4s": {"electrons_per_atom": 1.1, "centre_eV": -7.17, "lower_mark_eV": -10.3, "upper_mark_eV": -3.0}, "Ga 4p": {"electrons_per_atom": 2.4, "centre_eV": -3.91, "lower_mark_eV": -8.6, "upper_mark_eV": -0.9}}, "states_at_the_fermi_level_per_eV_per_atom": 0.37, "mean_states_per_eV_per_atom_in_ranges_from_the_fermi_level": {"−1.5 to 0 eV": 0.68, "−0.3 to 0 eV": 0.4, "0 to 0.3 eV": 0.4, "0 to 1.5 eV": 0.43}, "shares_at_the_fermi_level_percent": {"Ga 4p": 31, "Sc 3d": 24, "Ni 3d": 23, "Co 3d": 15, "Ga 4s": 3, "the rest": 5}, "states_at_the_fermi_level_per_eV_per_atom_of_its_element": {"Sc 3d": 0.7, "Co 3d": 0.44, "Ni 3d": 0.34, "Ga 4s": 0.02, "Ga 4p": 0.23}}, "structure": {"cell": {"a": 4.009, "c": 24.402}, "sites": [["Sc", "3a", 0, 0, 0], ["Co", "3b", 0, 0, 0.5], ["Ni", "6c", 0, 0, 0.2367], ["Ga", "6c", 0, 0, 0.1308], ["Ga", "6c", 0, 0, 0.399]], "relaxed_in": "r²SCAN", "starting_structure": "a calculated one from the Alexandria database"}, "ground_state": {"method": "r²SCAN", "program": "our DFT code", "energy_above_hull_meV_per_atom": 104, "magnetic_order": "ferromagnetic", "kind_of_order_is_decided_in_this_method": false}, "notes_on_the_results": {"notes": ["Within 1.5 eV of the Fermi level the density of states, per eV and atom and averaged over about 0.1 eV, is highest (1.10) at −1.35 eV. Within 1.5 eV of the Fermi level it is lowest (0.31) at the upper end of that range.", "The remaining notes are on the crystal's structure and ground state.", "The magnetic order is undecided, since the lowest states are too close to rank with confidence."]}, "run_times": {"this_property": ["Our DFT code, r²SCAN single point with density of states (8 atoms, 10×10×10 k-mesh, 19×19×19 k-mesh for the density of states, spin-polarised): 98 s on 16 vCPUs (Intel Xeon)."]}}